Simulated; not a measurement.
{"formula": "PdCu3", "space_group": "Pm-3m", "property": "vacancy", "of": {"defect": "Cu vacancy", "charge": 0}, "method": {"name": "r²SCAN supercell, relaxed in a fixed cell", "program": "dft", "known_error": "In 25 pure metals the vacancy's energy was 0.3 eV from the measured one on average and up to 1.1 eV off; no alloy or metallic compound was checked, and of magnetic compounds only two oxides, whose O vacancies were 0.3 and 0.9 eV too high."}, "notes": ["It is in a supercell of 64 atoms that repeats every 10.4 Å.", "In the compound the chemical potential of Cu is at most its element's, and wherever it is lower, the vacancy costs less by as much."], "structure": {"cell": {"a": 3.673}, "sites": [["Pd", "1a", 0, 0, 0], ["Cu", "3c", 0, 0.5, 0.5]], "relaxed_in": "r²SCAN", "starting_structure": "a measured one from the Crystallography Open Database"}, "values": {"formation_energy_with_its_atom_put_in_its_element_eV": 1.25, "the_same_with_no_atom_moved_eV": 1.28, "element_as": "fcc Cu (space group Fm-3m)", "change_of_net_moment_muB": 0.0}, "ground_state": {"method": "r²SCAN", "program": "dft", "energy_above_hull_meV_per_atom": 0, "magnetic_order": "none"}, "notes_on_the_results": {"notes": ["Relaxing moves the nearest atoms: 4 Pd by 0.05 Å inwards on average; 8 Cu by under 0.01 Å on average.", "A learned potential (PET-OMat) gave DFT its first guess, and found no other low minimum by pushing the atoms around this vacancy."]}, "run_times": {"this_property": ["The learned potential PET-OMat, relaxations of a supercell with a vacancy (63 atoms, 1 defect position): 21 s on 16 vCPUs (Intel Xeon).", "r²SCAN relaxation in a fixed cell, 2 runs (3×3×3 k-mesh, 4 steps): 2.6 min (64 atoms) and 3.3 min (63 atoms) on 16 vCPUs.", "r²SCAN single point, 4 runs (63 atoms): from 82 s (3×3×3 k-mesh) to 7.4 min (6×6×6 k-mesh) on 16 vCPUs, summing to 17 min.", "r²SCAN single point, 2 runs (4 atoms): 2 s (432 k-points) and 5 s (3,456 k-points) on 4 vCPUs (AMD EPYC).", "Together these used 6.1 vCPU-hours.", "Its runs, timed or not, include those on the perfect crystal, but not any shared ones behind its element's energy."]}}